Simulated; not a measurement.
{"formula": "CaAgFeF6", "space_group": "P4_2nm", "property": "Bader charges", "method": {"name": "r²SCAN+U (U = 2.5 eV on Fe), with Bader's analysis of the density", "program": "our DFT code", "known_error": "In our tests on over 100 crystals, our DFT code's and VASP's mean charges of an element differed by 0.01 e in the median, and by about 0.3 e at most, in perchlorates, where our DFT code's match a calculation with all the electrons."}, "notes": ["A Bader charge is not an oxidation state: in a salt it's usually smaller, and in an alloy it also counts how the atoms share the space.", "Our own script averages the atoms' charges, and gives any maximum of the density on a bond between two like atoms of a non-metal or metalloid to those atoms.", "The remaining notes are on the crystal's structure and ground state.", "In our tests on five chlorides and bromides, the gap in r²SCAN with a U was up to 1.5 eV too narrow. We have tested no fluoride, whose gap may be several eV too narrow.", "r²SCAN+U can choose the wrong magnetic order, or give one to a crystal that really has none."], "structure": {"cell": {"a": 5.105, "c": 10.158}, "sites": [["Ag", "2a", 0, 0, 0], ["Ca", "2a", 0, 0, 0.3273], ["Fe", "2a", 0, 0, 0.6643], ["F", "4c", 0.1744, 0.1744, 0.5167], ["F", "4c", 0.1922, 0.1922, 0.799], ["F", "4c", 0.2317, 0.2317, 0.1763]], "relaxed_in": "r²SCAN+U (U = 2.5 eV on Fe)", "starting_structure": "a calculated one from the Alexandria database"}, "values": {"mean_charges_e": {"Ag": 0.81, "Ca": 1.7, "Fe": 2.15, "F": -0.78}, "mean_basin_volumes_Å3": {"Ag": 19.9, "Ca": 12.1, "Fe": 7.3, "F": 15.5}}, "ground_state": {"method": "r²SCAN+U", "program": "our DFT code", "energy_above_hull_meV_per_atom": 40, "magnetic_order": "antiferromagnetic"}, "run_times": {"this_property": ["Our DFT code, r²SCAN+U single point with Bader charges (36 atoms, 72 k-points, spin-polarised): 47 s on 16 vCPUs (AMD EPYC)."]}}